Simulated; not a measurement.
{"formula": "SrSiO3", "space_group": "P2_12_12_1", "property": "relaxed structure and formation energy", "method": {"name": "r²SCAN", "program": "dft", "known_error": "On oxides and halides in our tests, it missed measured formation enthalpies by 0.07 eV per atom and volumes by 1% on average. Its competing phases and elements may have used any of our builds. Put on one zero, their energies agreed within 0.13 meV per atom in nine of ten, but about one magnetic run in fifty ended in another state."}, "notes": ["A learned potential took the relaxation's first steps, and DFT finished it. No distortion of lower symmetry was looked for, except any that an order of spins or orbitals brings, so the crystal may be unstable against one.", "The hull is built from a list of measured and predicted phases of these elements, in the same method. Most of those were relaxed by a learned potential and then loosely by DFT, which in a few left the potential's cell as it was.", "A label such as O1 counts that element's sites, in the structure's order.", "The formation energy is relative to fcc Sr (ferromagnetic in r²SCAN, unlike the real metal; the moments lower that metal by about 8 meV per Sr atom), diamond Si and O₂ molecules.", "The gap in r²SCAN is typically 20 to 30% too narrow, by our tests."], "structure": {"cell": {"a": 4.415, "b": 5.367, "c": 11.998}, "sites": [["Sr", "4a", 0.2197, 0.1797, 0.3613], ["Si", "4a", 0.1724, 0.8109, 0.5759], ["O", "4a", 0.1947, 0.2812, 0.9521], ["O", "4a", 0.2342, 0.1035, 0.5886], ["O", "4a", 0.2519, 0.6266, 0.6761]], "relaxed_in": "r²SCAN", "before_relaxation": {"source": "a calculated one from the Open Quantum Materials Database", "space_group": "P2_12_12_1", "cell": {"a": 4.381, "b": 5.364, "c": 11.947}, "sites": [["Sr", "4a", 0.2155, 0.1792, 0.3609], ["Si", "4a", 0.168, 0.8107, 0.577], ["O", "4a", 0.2058, 0.282, 0.9503], ["O", "4a", 0.2299, 0.1057, 0.5899], ["O", "4a", 0.2477, 0.623, 0.6775]]}}, "values": {"formation_energy_eV_per_atom": -3.226, "energy_above_hull_meV_per_atom": 45, "cohesive_energy_eV_per_atom": 6.22, "band_gap_eV": 5.44, "gap_is_direct": false, "least_direct_gap_eV": 5.57, "density_g_per_cm3": 3.82, "volume_Å3_per_atom": 14.21, "magnetic_order": "none", "dimensions_of_bonding": 3, "is_polar": false, "nearest_neighbours_Å": {"Si–O": 1.6, "Sr–O": 2.46}, "neighbours": {"Sr": "8 O at 2.46 to 3.12 Å [2 more O at 3.60 to 3.61 Å]", "Si": "4 O (2 at 1.60, 1 at 1.66 and 1 at 1.67 Å) [SiO₄ tetrahedron, angles 98 to 120°]", "O1": "2 Si at 1.66 and 1.67 Å (123° apart) and 2 Sr at 2.73 and 3.12 Å", "O2": "1 Si at 1.60 Å and 3 Sr (1 at 2.51, 1 at 2.62 and 1 at 2.76 Å)", "O3": "1 Si at 1.60 Å and 3 Sr (1 at 2.46, 1 at 2.68 and 1 at 2.90 Å)"}, "shortest_distances_of_other_pairs_Å": {"Si–Si": 2.94, "Sr–Si": 3.25}, "lowest_mixture_of_other_formulas": [{"formula": "Sr2SiO4", "space_group": "P2_1/c", "share_of_atoms": 0.7, "formation_energy_eV_per_atom": -3.296, "structure_is_from": "the Materials Project"}, {"formula": "SiO2", "space_group": "P3_221", "share_of_atoms": 0.3, "formation_energy_eV_per_atom": -3.021, "structure_is_from": "the Materials Project"}], "energy_above_that_mixture_meV_per_atom": -12}, "measured": ["Measured on SrSiO3 (hexagonal Sr3Si3O9): density 3.65 g/cm³ (single crystal).", "Measured on SrSiO3 (monoclinic, C2/c): density 3.65 g/cm³.", "Measured on SrSiO3 (C2/c): formation enthalpy -389.8 kcal/mol (298 K).", "Measured on SrSiO3 (C2/c): formation enthalpy -1633.9 kJ/mol, or -3.3868 eV/atom (298 K).", "Measured on SrSiO3 (C2/c): formation enthalpy -1633.9 kJ/mol (298 K).", "Measured on SrSiO3 (C2/c): volume 14.87 Å³/atom (293 K, diffraction).", "Measured on SrSiO3 (C2/c): volume 14.92 Å³/atom (293 K, diffraction)."], "notes_on_the_results": {"notes": ["Through its 8 O, Sr shares edges with 4 Sr and 3 Si, and corners with 6 Sr and 4 Si. Through its 4 O, Si shares edges with 3 Sr, and corners with 4 Sr and 2 Si (Si–O–Si 123°).", "The crystal lies 45 meV per atom above another structure of this formula, a measured one (COD 2006166) in space group C2/c. That structure has a formation energy of −3.271 eV per atom and 14.9 Å³ per atom, and is listed with 30 atoms in its primitive cell. On its own mesh of k-points, that structure's gap is 5.3 eV in r²SCAN.", "No moments survive from a start with parallel spins.", "The band gap is indirect, from a point near k = (0.46, 0, 0.11) to Γ. The least direct gap lies at Γ. Here k is in the reciprocal axes of the conventional cell."]}, "run_times": {"relaxation_and_ground_state": ["The learned potential PET-MAD, first guess at the structure, which DFT may not use (20 atoms): 12 s on 4 vCPUs (AMD EPYC).", "r²SCAN single point, 2 runs (20 atoms): 27 s (40 k-points, spin-polarised) and 41 s (168 k-points) on 4 vCPUs (AMD EPYC).", "r²SCAN relaxation (20 atoms, 40 k-points, 6 steps): 15 s on 16 vCPUs (AMD EPYC).", "r²SCAN single point with band energies (20 atoms, 40 k-points, bands at 67 k-points): 16 s on 16 vCPUs (AMD EPYC).", "r²SCAN single point with band energies, 2 runs (20 atoms, 40 k-points, bands at 8 k-points): 22 to 24 s each on 4 vCPUs (AMD EPYC).", "Together these used 17 vCPU-minutes."]}}